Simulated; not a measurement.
{"formula": "BaCoPuO5", "space_group": "C2/c", "property": "Bader charges", "method": {"name": "r²SCAN+U (U = 2.3 eV on Co and 1 eV on Pu), with Bader's analysis of the density", "program": "our DFT code", "known_error": "In our tests on over 100 crystals, our DFT code's and VASP's mean charges of an element differed by 0.01 e in the median, and by about 0.3 e at most, in perchlorates, where our DFT code's match a calculation with all the electrons."}, "notes": ["Sites are numbered by element in the order of the structure's list, and are given only where an element's atoms differ by 0.05 e or more.", "A Bader charge is not an oxidation state: in a salt it's usually smaller, and in an alloy it also counts how the atoms share the space.", "Our own script averages the atoms' charges, and gives any maximum of the density on a bond between two like atoms of a non-metal or metalloid to those atoms.", "The values leave out spin–orbit coupling.", "The remaining notes are on the crystal's structure and ground state.", "In our tests on oxides, the gap in r²SCAN with a U missed measured ones by 0.5 eV on average, and was about as often too wide as too narrow.", "r²SCAN+U can choose the wrong magnetic order, or give one to a crystal that really has none."], "caution": "The crystal's structure or ground state is in some doubt; see the notes after the results.", "values": {"mean_charges_e": {"Ba": 1.63, "Co": 1.39, "Pu": 2.68, "O": -1.14}, "charges_of_unlike_sites_e": {"O1": -1.11, "O2": -1.17, "O3": -1.12}, "mean_basin_volumes_Å3": {"Ba": 24.9, "Co": 12.0, "Pu": 13.9, "O": 15.7}}, "structure": {"cell": {"a": 7.202, "b": 9.791, "c": 7.993, "beta": 113.54}, "sites": [["Ba", "4e", 0, 0.3311, 0.25], ["Co", "4e", 0, 0.6896, 0.25], ["Pu", "4a", 0, 0, 0], ["O", "4e", 0, 0.0657, 0.25], ["O", "8f", 0.0918, 0.1959, 0.5974], ["O", "8f", 0.2051, 0.4408, 0.9058]], "relaxed_in": "r²SCAN+U (U = 2.3 eV on Co and 1 eV on Pu)", "starting_structure": "a calculated one from the Alexandria database"}, "ground_state": {"method": "r²SCAN+U", "program": "our DFT code", "energy_above_hull_meV_per_atom": 119, "magnetic_order": "ferromagnetic"}, "notes_on_the_results": {"notes": ["The remaining notes are on the crystal's structure and ground state.", "The ground state's moments on plutonium are the spins alone, without the orbital moments that spin–orbit coupling brings. The real moments on plutonium, and their order, may be quite different, or they may vanish."]}, "run_times": {"this_property": ["Our DFT code, r²SCAN+U single point with Bader charges (16 atoms, 160 k-points, spin-polarised): 73 s on 16 vCPUs (Intel Xeon)."]}}